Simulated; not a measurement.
{"formula": "Ti2Ir2BiSb", "space_group": "Pm", "property": "relaxed structure and formation energy", "method": {"name": "r²SCAN", "program": "dft", "known_error": "On compounds other than oxides and halides in our tests, it missed measured formation enthalpies by 0.06 eV per atom and volumes by 1.6% on average. Its competing phases and elements may have used any of our builds. Put on one zero, their energies agreed within 0.13 meV per atom in nine of ten, but about one magnetic run in fifty ended in another state."}, "notes": ["A learned potential took the relaxation's first steps, and DFT finished it. No distortion of lower symmetry was looked for, except any that an order of spins or orbitals brings, so the crystal may be unstable against one.", "The values with spin–orbit coupling rest on a further run, with no atom moved. All the others leave it out. In our tests on four compounds of Pb, formation energies lay 0.12 eV per atom below measured enthalpies on average without the coupling, and 0.03 below with it.", "The hull is built from a list of measured and predicted phases of these elements, in the same method. Most of those were relaxed by a learned potential and then loosely by DFT, which in a few left the potential's cell as it was.", "In our tests the cohesive energies of 22 transition metals missed by 0.4 eV per atom on average, and a compound carries its elements' errors in proportion.", "Without spin–orbit coupling, which lowers free atoms of Tl, Pb, Bi and Po, the cohesive energy is too high.", "A label such as Ti1 counts that element's sites, in the structure's order.", "Our list of phases has no other structure of this formula, so none was compared.", "With spin–orbit coupling a gap in r²SCAN is usually too narrow, so it needn't be nearer the real one than the gap without."], "caution": "Some of these results are doubtful; see the notes after them.", "structure": {"cell": {"a": 10.741, "b": 4.38, "c": 10.758, "beta": 109.5}, "sites": [["Ti", "1a", 0, 0, 0], ["Ti", "1a", 0.246, 0, 0.7508], ["Ti", "1a", 0.497, 0, 0.503], ["Ti", "1a", 0.7477, 0, 0.2569], ["Ti", "1b", 0.1228, 0.5, 0.3825], ["Ti", "1b", 0.3727, 0.5, 0.1272], ["Ti", "1b", 0.6209, 0.5, 0.8759], ["Ti", "1b", 0.8743, 0.5, 0.6267], ["Ir", "1a", 0.0021, 0, 0.7515], ["Ir", "1a", 0.2452, 0, 0.507], ["Ir", "1a", 0.5034, 0, 0.2582], ["Ir", "1a", 0.7473, 0, 0.0021], ["Ir", "1b", 0.1246, 0.5, 0.1211], ["Ir", "1b", 0.368, 0.5, 0.8726], ["Ir", "1b", 0.6163, 0.5, 0.6226], ["Ir", "1b", 0.8735, 0.5, 0.3851], ["Bi", "1a", 0.2482, 0, 0.2545], ["Bi", "1a", 0.4966, 0, 0.003], ["Bi", "1a", 0.7481, 0, 0.7512], ["Bi", "1b", 0.8746, 0.5, 0.1305], ["Sb", "1a", 0.9972, 0, 0.5034], ["Sb", "1b", 0.1225, 0.5, 0.8752], ["Sb", "1b", 0.3713, 0.5, 0.6272], ["Sb", "1b", 0.6229, 0.5, 0.3789]], "relaxed_in": "r²SCAN", "before_relaxation": {"source": "a calculated one from the Open Quantum Materials Database", "space_group": "Pm", "cell": {"a": 10.797, "b": 4.402, "c": 10.812, "beta": 109.49}, "sites": [["Ti", "1a", 0, 0, 0], ["Ti", "1a", 0.2459, 0, 0.7506], ["Ti", "1a", 0.4975, 0, 0.5029], ["Ti", "1a", 0.748, 0, 0.2572], ["Ti", "1b", 0.1232, 0.5, 0.3828], ["Ti", "1b", 0.3727, 0.5, 0.1272], ["Ti", "1b", 0.6205, 0.5, 0.8753], ["Ti", "1b", 0.875, 0.5, 0.6264], ["Ir", "1a", 0.0028, 0, 0.7513], ["Ir", "1a", 0.2457, 0, 0.5073], ["Ir", "1a", 0.504, 0, 0.2583], ["Ir", "1a", 0.7467, 0, 0.0014], ["Ir", "1b", 0.1245, 0.5, 0.1212], ["Ir", "1b", 0.3674, 0.5, 0.8721], ["Ir", "1b", 0.6165, 0.5, 0.6219], ["Ir", "1b", 0.8742, 0.5, 0.3857], ["Bi", "1a", 0.2486, 0, 0.2547], ["Bi", "1a", 0.4961, 0, 0.0027], ["Bi", "1a", 0.7486, 0, 0.7508], ["Bi", "1b", 0.8743, 0.5, 0.1305], ["Sb", "1a", 0.9978, 0, 0.5032], ["Sb", "1b", 0.1224, 0.5, 0.8753], ["Sb", "1b", 0.3716, 0.5, 0.627], ["Sb", "1b", 0.6234, 0.5, 0.3785]]}}, "values": {"formation_energy_eV_per_atom": -0.748, "energy_above_hull_meV_per_atom": 40, "cohesive_energy_eV_per_atom": 5.49, "band_gap_eV": 1.04, "gap_is_direct": false, "least_direct_gap_eV": 1.05, "density_g_per_cm3": 11.29, "volume_Å3_per_atom": 19.88, "magnetic_order": "none", "formation_energy_with_spin_orbit_eV_per_atom": -0.71, "band_gap_with_spin_orbit_eV": 0.91, "least_direct_gap_with_spin_orbit_eV": 0.92, "dimensions_of_bonding": 3, "is_polar": true, "nearest_neighbours_Å": {"Ti–Ir": 2.6, "Ir–Sb": 2.64, "Ir–Bi": 2.7}, "neighbours": {"Ti1 and Ti6": "4 Ir at 2.64 to 2.73 Å, 2 Sb at 3.08 to 3.12 Å and 4 Bi at 3.09 to 3.14 Å", "Ti2": "4 Ir (2 at 2.62 and 2 at 2.66 Å), 5 Sb (1 at 3.08 and 4 at 3.09 Å) and 1 Bi at 3.12 Å", "Ti3 and Ti8": "4 Ir at 2.60 to 2.76 Å, 2 Bi at 3.09 to 3.10 Å and 4 Sb at 3.08 to 3.10 Å", "Ti4 and Ti5": "4 Ir at 2.63 to 2.82 Å, 3 Sb at 3.06 to 3.08 Å and 3 Bi at 3.10 to 3.13 Å", "Ti7": "4 Ir (2 at 2.69, 1 at 2.70 and 1 at 2.71 Å), 1 Sb at 3.09 Å and 5 Bi (4 at 3.11 and 1 at 3.15 Å)", "Ir1, Ir2 and Ir8": "4 Ti at 2.60 to 2.72 Å, 3 Sb at 2.65 to 2.67 Å and 1 Bi at 2.73 to 2.74 Å", "Ir3, Ir6 and Ir7": "4 Ti at 2.63 to 2.76 Å, 2 Sb at 2.65 Å and 2 Bi at 2.72 to 2.73 Å", "Ir4": "4 Ti (2 at 2.69, 1 at 2.72 and 1 at 2.74 Å) and 4 Bi at 2.70 Å", "Ir5": "1 Sb at 2.64 Å, 4 Ti (1 at 2.64, 2 at 2.67 and 1 at 2.82 Å) and 3 Bi (2 at 2.71 and 1 at 2.72 Å)", "Bi1, Bi2, Bi3 and Bi4": "4 Ir at 2.70 to 2.74 Å and 6 Ti at 3.09 to 3.15 Å", "Sb1, Sb2, Sb3 and Sb4": "4 Ir at 2.64 to 2.67 Å and 6 Ti at 3.06 to 3.12 Å"}, "lowest_mixture_of_other_formulas": [{"formula": "TiIrSb", "space_group": "F-43m", "share_of_atoms": 0.5, "formation_energy_eV_per_atom": -0.937, "structure_is_by_analogy": true}, {"formula": "TiIr", "space_group": "Cmmm", "share_of_atoms": 0.333, "formation_energy_eV_per_atom": -0.957, "structure_is_from": "OQMD"}, {"formula": "Bi", "share_of_atoms": 0.167}], "energy_above_that_mixture_meV_per_atom": 40}, "notes_on_the_results": {"notes": ["The formation energy is relative to ω-Ti (lower in r²SCAN than its usual form), fcc Ir, rhombohedral Bi and rhombohedral Sb.", "No moments survive from a start with parallel spins.", "The band gap is indirect, from Γ to the zone-boundary point k = (0, 0.5, 0). The least direct gap lies at Γ. Here k is in the reciprocal axes of the conventional cell.", "Spin–orbit coupling changes the gap by at most a third, and on average narrows the direct gaps by under a third of the least one, so the bands are taken not to be inverted by it. Its band edges weren't searched for again with spin–orbit coupling, so its gap with that may be too wide.", "Without spin–orbit coupling, a narrow gap in r²SCAN of a compound of Sb, Te, Hg or Tl can be too wide as well as too narrow."]}, "run_times": {"relaxation_and_ground_state": ["The learned potential PET-MAD, first guess at the structure, which DFT may not use (24 atoms): 14 s on 4 vCPUs (AMD EPYC).", "r²SCAN single point, 2 runs (24 atoms): 30 s (84 k-points) and 34 s (24 k-points, spin-polarised) on 16 vCPUs (Intel Xeon).", "r²SCAN single point (24 atoms, 16 k-points): 14 s on 4 vCPUs (AMD EPYC).", "r²SCAN relaxation (24 atoms, 24 k-points, 5 steps): 23 s on 16 vCPUs (Intel Xeon).", "r²SCAN single point with band energies, 2 runs (24 atoms, 24 k-points): 20 s (bands at 57 k-points) and 22 s (bands at 10 k-points) on 16 vCPUs.", "r²SCAN+SOC single point with band energies (24 atoms, 16 k-points, bands at 12 k-points): 1.7 min on 16 vCPUs (Intel Xeon).", "Together these used 64 vCPU-minutes."]}}